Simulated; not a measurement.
{"formula": "BaNiRuAs2", "space_group": "I-4m2", "property": "band gap", "method": {"name": "HSE06, without phonons or spin–orbit coupling", "program": "dft", "known_error": "In our tests HSE06 closed several narrow gaps, of up to 0.3 eV, and an optical one of 0.75 eV. A zero can also be false where the real crystal has a lower symmetry."}, "notes": ["The run keeps the crystal's symmetry, so it could miss a gap that needs orbitals or charges to order.", "An atomic sphere holds only a third to three quarters of a 4d or 5d ion's spin."], "caution": "The crystal's structure or ground state is in some doubt; see the notes after the results.", "structure": {"cell": {"a": 3.992, "c": 12.989}, "sites": [["Ba", "2a", 0, 0, 0], ["Ni", "2c", 0, 0.5, 0.25], ["Ru", "2d", 0, 0.5, 0.75], ["As", "4e", 0, 0, 0.3516]], "relaxed_in": "r²SCAN", "starting_structure": "a calculated one, made by putting other elements into a structure from the Materials Project or the Crystallography Open Database and relaxing it with the learned potential PET-OMat"}, "values": {"band_gap_eV": 0.0, "sizes_of_the_largest_moments_within_atomic_spheres_μB": {"Ni": 0.52, "Ru": 0.19}}, "ground_state": {"method": "r²SCAN", "program": "dft", "energy_above_hull_meV_per_atom": 38, "band_gap_eV": 0.0, "magnetic_order": "ferromagnetic", "kind_of_order_is_decided_in_this_method": false}, "notes_on_the_results": {"notes": ["Neither spin has a gap at the Fermi level in HSE06.", "The remaining notes are on the crystal's structure and ground state.", "The magnetic order is undecided, since the lowest states are too close to rank with confidence. DFT often gives a metal weak moments that the real one lacks, so this one's may not be real."]}, "run_times": {"this_property": ["HSE06 single point with band energies (5 atoms, 147 k-points, bands at 11 k-points, spin-polarised): 44 s on 16 vCPUs (AMD EPYC)."]}}